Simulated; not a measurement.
{"formula": "BaSr4Ir", "space_group": "C2/c", "property": "electric field gradients and quadrupole couplings", "method": {"name": "r²SCAN", "program": "dft", "known_error": "These runs use the DFT code's usual PAW data, as the ground state did."}, "notes": ["The gradients are for atoms at rest. Vzz is the tensor's principal value of largest size. A coupling is the size of eQVzz/h, for the isotope's tabulated quadrupole moment Q (Stone, IAEA, INDC(NDS)-0833, 2021). A site's number counts its element's sites in the structure's order.", "Spin–orbit coupling is left out, which can move the gradients at and beside Ir. In our tests it moved some heavy elements' by next to nothing, and Bi's in Bi₂Se₃ by over half.", "The gradients are those of the magnetic state, whose order, uneven filling of the orbitals or slight distortion can give a site a gradient or an asymmetry that the structure's symmetry forbids. Where it makes a site's atoms differ, the largest is given. An NQR line leaves out the hyperfine field of that order, which would split it.", "The remaining notes are on the crystal's structure and ground state.", "r²SCAN can give a metal moments that are too large, or that the real one lacks, and can choose the wrong order."], "caution": "Some of these results are doubtful; see the notes after them.", "structure": {"cell": {"a": 20.944, "b": 7.738, "c": 7.929, "beta": 110.96}, "sites": [["Ba", "4e", 0, 0.1455, 0.25], ["Sr", "8f", 0.111, 0.3683, 0.9012], ["Sr", "8f", 0.2113, 0.0685, 0.6513], ["Ir", "4c", 0.25, 0.25, 0]], "relaxed_in": "r²SCAN", "starting_structure": "a calculated one from the Alexandria database"}, "values": {"sites": {"Ba": {"Vzz_1e21_V_per_m2": 1.72, "asymmetry": 0.88, "isotope": "137Ba", "quadrupole_coupling_size_MHz": 9.81, "highest_NQR_line_MHz": 5.5}, "Sr1": {"Vzz_1e21_V_per_m2": -4.0, "asymmetry": 0.25, "isotope": "87Sr", "quadrupole_coupling_size_MHz": 29.5, "highest_NQR_line_MHz": 4.89}, "Sr2": {"Vzz_1e21_V_per_m2": -6.73, "asymmetry": 0.23, "isotope": "87Sr", "quadrupole_coupling_size_MHz": 49.6, "highest_NQR_line_MHz": 8.24}, "Ir": {"Vzz_1e21_V_per_m2": 4.79, "asymmetry": 0.56, "Vzz_axis": "at 15° to its shortest bond (to Sr)", "isotope": "191Ir", "quadrupole_coupling_size_MHz": 94.5, "highest_NQR_line_MHz": 49.7}}}, "ground_state": {"method": "r²SCAN", "program": "dft", "energy_above_hull_meV_per_atom": 54, "magnetic_order": "ferromagnetic", "kind_of_order_is_decided_in_this_method": false}, "notes_on_the_results": {"notes": ["The gradient at Ir is less sure than the known error says.", "At Ba, Sr1 and Sr2, a coarser mesh of k-points may change the gradient by up to a quarter, or by 0.04 × 10²¹ V/m² where it is small.", "Where the asymmetry is near 1, Vzz's sign and axis say little.", "The remaining notes are on the crystal's structure and ground state.", "The crystal's relaxation moved far from the starting structure."]}, "run_times": {"this_property": ["r²SCAN single point with electric field gradients (12 atoms, 320 k-points, spin-polarised): 2.9 min on 16 vCPUs (Intel Xeon).", "r²SCAN single point with electric field gradients on a coarser k-mesh as a check (12 atoms, 147 k-points, spin-polarised): 2.6 min on 16 vCPUs (Intel Xeon).", "Together these used 89 vCPU-minutes."]}}